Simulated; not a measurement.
{"formula": "Cs3Tm3NpS8", "space_group": "R-3m", "property": "effective masses", "method": {"name": "r²SCAN+rVV10 without spin–orbit coupling or phonons, as the bare bands' conductivity masses, averaged over each edge's carriers at 300 K", "program": "Our DFT code and BoltzTraP2 26.3.1 (and our DFT code for the ground state's spin–orbit coupling)"}, "notes": ["A carrier's mass is the harmonic mean over directions.", "The distance to the next band is the least at one k-point, among the states within 0.1 eV of the edge.", "The masses are averaged over magnetic domains.", "Real 4f levels, which are left out, can lie within the gap, and then take the place of a band edge.", "The moments are held in their order, which a real crystal may have lost at 300 K. Another order, even of nearly the same energy, can halve or double a heavy mass.", "Values are capped at 50 mₑ. A heavier mass is only rough, and the interpolation's noise can make it far too light.", "In reality an actinide's 5f bands are much changed by spin–orbit coupling and by correlation, which are left out, so the figures for any edge that is made of them are only a rough guide.", "The remaining notes are on the crystal's structure and ground state.", "Tm is calculated as trivalent, with its 4f electrons held in the core, so their moment and levels are left out. Its PAW file is pslibrary's, regenerated with an added f projector that was set by agreement with VASP.", "Tm's empty 4f level may really lie below the conduction band, and narrow the gap.", "A partly filled 5f shell has several states in r²SCAN, and a calculation can end in one that is up to 0.1 eV per atom above the lowest, with another gap and another ranking of the magnetic orders.", "The ground state's moments on neptunium are the spins alone, without the orbital moments that spin–orbit coupling brings. The real moments on neptunium, and their order, may be quite different, or they may vanish.", "r²SCAN puts the filled 5f levels of neptunium too high and the empty ones too low, so the real gap may be much wider than r²SCAN's.", "With spin–orbit coupling a gap in r²SCAN+rVV10 is usually too narrow, so it needn't be nearer the real one than the gap without.", "r²SCAN+rVV10 can choose the wrong magnetic order, or give one to a crystal that really has none."], "caution": "Some of these results are doubtful; see the notes after them.", "structure": {"cell": {"a": 7.935, "c": 24.365}, "sites": [["Cs", "9d", 0.5, 0, 0.5], ["Tm", "9e", 0.5, 0, 0], ["Np", "3a", 0, 0, 0], ["S", "6c", 0, 0, 0.274], ["S", "18h", 0.1665, 0.8335, 0.0595]], "relaxed_in": "r²SCAN+rVV10", "starting_structure": "a calculated one from the Alexandria database"}, "values": {"electron_mass_mₑ": 4.4, "electron_masses_by_direction_mₑ": {"in the ab plane": 2.9, "along c": "over 50"}, "electron_density_of_states_mass_mₑ": 7.0, "effective_density_of_conduction_states_at_300_K_per_cm3": 4.7e+20, "distance_to_the_next_conduction_band_of_its_spin_eV": 0.01, "hole_mass_mₑ": 8.5, "hole_masses_by_direction_mₑ": {"in the ab plane": 6.1, "along c": 40}, "hole_density_of_states_mass_mₑ": 5.6, "effective_density_of_valence_states_at_300_K_per_cm3": 3.3e+20, "distance_to_the_next_valence_band_of_its_spin_eV": 0.02}, "ground_state": {"method": "r²SCAN+rVV10", "program": "Our DFT code, and our DFT code for spin–orbit coupling", "energy_above_hull_meV_per_atom": 2, "magnetic_order_without_4f_moments": "antiferromagnetic", "kind_of_order_is_decided_in_this_method": false}, "notes_on_the_results": {"notes": ["Electrons: 2.93 mₑ in the ab plane and over 1600 along c, with a harmonic mean of 4.38. Their density-of-states mass, with all bands and valleys, is 7.05 mₑ. At the edge's own wavevector, the next band of its spin lies 0.10 eV higher. Among the states within 0.1 eV of the edge, that vertical distance falls to about 0.01 eV.", "The gap of these bands, 1.51 eV, is well under HSE06's, 2.92, so their edges may be other states than the real ones, or have other shapes.", "The magnetic cell is twice as large as the crystal's primitive cell. That folds the bands, so the next band can be the same one, brought from another wavevector.", "The remaining notes are on the crystal's structure and ground state.", "The magnetic order is undecided, since the states that were compared may fill their orbitals differently.", "Against the structure on which the magnetic orders were first compared, the lowest one's relaxation strains the crystal by up to 1.4%.", "The earlier builds can't add it with PAW files that hold 4f electrons in the core. The runs started from the ground state's moments, but not from its filling of the f orbitals, and may have ended in another. The two runs' gaps are 1.41 eV with the coupling and 1.58 eV without it, and the gap that is given adds that change to the ground state's own. The run with the coupling was started afresh, and also from the state without it. The starts ended within 0.1 meV per atom of each other, and the first is given."], "on_the_method": {"known_error": "We have no test on magnets or on bands as narrow as its electrons' and holes', whose masses depend strongly on the functional, and whose real carriers often hop as small polarons."}}, "run_times": {"this_property": ["Our DFT code, r²SCAN+rVV10 single point with band energies, 6 runs (30 atoms, 48 k-points, spin-polarised): from 8.5 min (bands at 320 k-points) to 35 min (bands at 40 k-points) on 16 vCPUs, summing to 2.0 h.", "BoltzTraP2, band interpolation and Boltzmann transport (30 atoms, 14 bands, 340 irreducible k-points): 4 s on 4 vCPUs (AMD EPYC).", "Together these used 32 vCPU-hours."]}}